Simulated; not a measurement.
{"formula": "HfRhIrGa", "space_group": "I-4m2", "property": "Mössbauer parameters", "of": {"nucleus": "193Ir"}, "method": {"name": "r²SCAN", "program": "dft", "known_error": "These runs use's own PAW data, which differ from the ground state's."}, "notes": ["Spin–orbit coupling is left out, which can move the gradients at and beside Hf and Ir. In our tests it moved some heavy elements' by next to nothing, and Bi's in Bi₂Se₃ by over half."], "structure": {"cell": {"a": 4.203, "c": 6.99}, "sites": [["Hf", "2a", 0, 0, 0], ["Rh", "2c", 0, 0.5, 0.25], ["Ir", "2d", 0, 0.5, 0.75], ["Ga", "2b", 0, 0, 0.5]], "relaxed_in": "r²SCAN", "starting_structure": "a calculated one from the Open Quantum Materials Database"}, "values": {"sites": {"Ir": {"isomer_shift_mm_per_s": 0.24, "quadrupole_splitting_mm_per_s": 1.52, "Vzz_1e21_V_per_m2": 9.86, "asymmetry": 0, "Vzz_axis": "along c"}}}, "ground_state": {"method": "r²SCAN", "program": "dft", "energy_above_hull_meV_per_atom": 0, "magnetic_order": "none"}, "notes_on_the_results": {"notes": ["The parameters are for atoms at rest. Velocities are for the γ ray of 73 keV. The splitting has the sign of eQVzz, for the ground level's tabulated quadrupole moment Q of +751 mb (Stone, IAEA, INDC(NDS)-0833, 2021).", "By Löwdin's projections in the DFT code, Ir's d orbitals hold 8.04 electrons, and dxy + dx²−y² − (dxz + dyz)/2 − dz² is −0.05, with z along the axis of Vzz. These counts move charge from anions to cations, so they compare only between sites with like neighbours, and to about 0.03 electron. A positive imbalance makes Vzz more positive, but uneven p orbitals, which aren't counted, often outweigh it.", "The isomer shift is against Ir metal, from the density at the nucleus by a straight line that is fitted to the measured shifts of 7 sites. So few sites make the known error itself unsure, and five of them are complex ions, which we calculated in salts of our own choice."]}, "run_times": {"this_property": ["r²SCAN single point with electric field gradients (4 atoms, 16,384 k-points): 82 s on 4 vCPUs (Intel Xeon).", "r²SCAN single point with electric field gradients on a coarser k-mesh as a check (4 atoms, 6,400 k-points): 30 s on 4 vCPUs (Intel Xeon).", "r²SCAN single point (4 atoms, 3,456 k-points): 45 s on 4 vCPUs (AMD EPYC).", "Together these used 10 vCPU-minutes."]}}